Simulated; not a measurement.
{"formula": "Na2BiCrSe4", "space_group": "P2/m", "property": "relaxed structure and formation energy", "method": {"name": "r²SCAN", "program": "dft", "known_error": "On compounds other than oxides and halides in our tests, it missed measured formation enthalpies by 0.06 eV per atom and volumes by 1.6% on average. Its competing phases and elements may have used any of our builds. Put on one zero, their energies agreed within 0.13 meV per atom in nine of ten, but about one magnetic run in fifty ended in another state."}, "notes": ["A learned potential took the relaxation's first steps, and DFT finished it. No distortion of lower symmetry was looked for, except any that an order of spins or orbitals brings, so the crystal may be unstable against one.", "The values with spin–orbit coupling rest on a further run, with no atom moved and the spins started along c. All the others leave it out. In our tests on four compounds of Pb, formation energies lay 0.12 eV per atom below measured enthalpies on average without the coupling, and 0.03 below with it.", "The hull is built from a list of measured and predicted phases of these elements, in the same method. Most of those were relaxed by a learned potential and then loosely by DFT, which in a few left the potential's cell as it was.", "In our tests the cohesive energies of 22 transition metals missed by 0.4 eV per atom on average, and a compound carries its elements' errors in proportion.", "Without spin–orbit coupling, which lowers free atoms of Tl, Pb, Bi and Po, the cohesive energy is too high.", "A label such as Na1 counts that element's sites, in the structure's order.", "Our list of phases has no other structure of this formula, so none was compared.", "Its gap is called direct or indirect in the zone of the magnetic cell, which is twice as large as the crystal's primitive cell and folds its bands.", "r²SCAN can choose the wrong magnetic order, or give one to a crystal that really has none."], "caution": "Some of these results are doubtful; see the notes after them.", "values": {"formation_energy_eV_per_atom": -0.917, "energy_above_hull_meV_per_atom": 64, "cohesive_energy_eV_per_atom": 3.17, "band_gap_eV": 0.8, "gap_is_direct": false, "least_direct_gap_eV": 1.06, "density_g_per_cm3": 5.38, "volume_Å3_per_atom": 24.05, "magnetic_order": "antiferromagnetic", "kind_of_order_is_decided_in_this_method": false, "net_moment_μB_per_formula_unit": 0.0, "formation_energy_with_spin_orbit_eV_per_atom": -0.877, "band_gap_with_spin_orbit_eV": 0.75, "dimensions_of_bonding": 3, "is_polar": false, "nearest_neighbours_Å": {"Cr–Se": 2.62, "Bi–Se": 2.9, "Na–Se": 2.9}, "neighbours": {"Na1": "6 Se (4 at 3.14 and 2 at 3.16 Å) [NaSe₆ octahedron, angles 79 to 101°]", "Na2": "6 Se (4 at 2.90 and 2 at 2.92 Å) [NaSe₆ octahedron, angles 78 to 102°]", "Bi": "6 Se at 2.90 Å [BiSe₆ octahedron, angles 82 to 98°]", "Cr": "6 Se (2 at 2.62 and 4 at 2.65 Å) [CrSe₆ octahedron, angles 83 to 97°]", "Se1": "1 Cr at 2.62 Å, 2 Bi at 2.90 Å and 3 Na (2 at 2.90 and 1 at 3.16 Å)", "Se2": "2 Cr at 2.65 Å, 1 Bi at 2.90 Å and 3 Na (1 at 2.92 and 2 at 3.14 Å)"}, "shortest_distances_of_other_pairs_Å": {"Na–Na": 3.98, "Bi–Bi": 3.98, "Cr–Cr": 3.98}, "lowest_mixture_of_other_formulas": [{"formula": "NaBiSe2", "space_group": "R-3m", "share_of_atoms": 0.5, "formation_energy_eV_per_atom": -0.855, "structure_is_from": "the Materials Project"}, {"formula": "NaCrSe2", "space_group": "R-3m", "share_of_atoms": 0.5, "formation_energy_eV_per_atom": -1.105, "structure_is_from": "the Materials Project"}], "energy_above_that_mixture_meV_per_atom": 64}, "structure": {"cell": {"a": 6.977, "b": 3.979, "c": 7.299, "beta": 108.29}, "sites": [["Na", "1a", 0, 0, 0], ["Na", "1e", 0.5, 0.5, 0], ["Bi", "1f", 0, 0.5, 0.5], ["Cr", "1g", 0.5, 0, 0.5], ["Se", "2m", 0.2742, 0, 0.7277], ["Se", "2n", 0.2913, 0.5, 0.2904]], "relaxed_in": "r²SCAN", "before_relaxation": {"source": "a calculated one from the Alexandria database", "space_group": "P2/m", "cell": {"a": 7.012, "b": 4.006, "c": 7.38, "beta": 108.36}, "sites": [["Na", "1a", 0, 0, 0], ["Na", "1e", 0.5, 0.5, 0], ["Bi", "1f", 0, 0.5, 0.5], ["Cr", "1g", 0.5, 0, 0.5], ["Se", "2m", 0.2759, 0, 0.7253], ["Se", "2n", 0.2937, 0.5, 0.2934]]}}, "notes_on_the_results": {"notes": ["Through its 6 Se, Na1 shares edges with 6 Na, 4 Bi and 2 Cr, and corners with 6 Cr. Through its 6 Se, Na2 shares edges with 6 Na, 2 Bi and 4 Cr, and corners with 6 Bi. Through its 6 Se, Bi shares edges with 6 Na, 2 Bi and 4 Cr, and corners with 6 Na. Through its 6 Se, Cr shares edges with 6 Na, 4 Bi and 2 Cr, and corners with 6 Na.", "The formation energy is relative to bcc Na, rhombohedral Bi, antiferromagnetic bcc Cr and trigonal Se.", "The magnetic order is undecided, since the lowest states are too close to rank with confidence.", "The gap depends on the order: in r²SCAN and on the same k-points, another state, with a net moment of 3.0 μB per formula unit, has a gap that is 0.32 eV narrower.", "Without a U, the gap in r²SCAN of a compound with moments on an open d shell can be several times too narrow."]}, "run_times": {"relaxation_and_ground_state": ["The learned potential PET-OMat, first guess at the structure, which DFT may not use (8 atoms): 8 s on 4 vCPUs (AMD EPYC).", "r²SCAN single point, 16 runs (spin-polarised): from 11 s (8 atoms, 60 k-points, light settings) to 26 s (16 atoms, 40 k-points, light settings) on 4 vCPUs (Intel Xeon), summing to 4.7 min.", "r²SCAN single point, 8 runs (spin-polarised): from 10 s (8 atoms, 224 k-points) to 37 s (32 atoms, 20 k-points, light settings) on 16 vCPUs (Intel Xeon), summing to 2.7 min.", "r²SCAN relaxation (8 atoms, 96 k-points, spin-polarised, 5 steps): 17 s on 16 vCPUs (Intel Xeon).", "r²SCAN single point with band energies, 5 runs (16 atoms, spin-polarised): from 12 s (30 k-points, bands at 15 k-points) to 1.7 min (112 k-points, bands at 121 k-points) on 16 vCPUs (Intel Xeon), summing to 4.1 min.", "r²SCAN+SOC single point with band energies (16 atoms, 30 k-points, bands at 15 k-points): 58 s on 16 vCPUs (Intel Xeon).", "Together these used 2.5 vCPU-hours."]}}